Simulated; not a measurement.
{"formula": "MgCrV(PO4)2(OH)2", "space_group": "P-1", "property": "altermagnetism and spin splitting", "method": {"name": "r²SCAN+U (U = 1 eV on Cr and 1 eV on V)", "program": "dft", "known_error": "Its classing of a given order agreed with a second analysis for all 137 antiferromagnets in our tests, so it is as sure as the calculated order and structure."}, "notes": ["The remaining notes are on the crystal's structure and ground state.", "In our tests on oxides, the gap in r²SCAN with a U missed measured ones by 0.5 eV on average, and was about as often too wide as too narrow.", "r²SCAN+U can choose the wrong magnetic order, or give one to a crystal that really has none."], "structure": {"cell": {"a": 5.135, "b": 5.362, "c": 7.251, "alpha": 110.6, "beta": 107.93, "gamma": 92.81}, "sites": [["Mg", "1a", 0, 0, 0], ["Cr", "1c", 0, 0.5, 0], ["V", "1f", 0.5, 0, 0.5], ["H", "2i", 0.0164, 0.1406, 0.6918], ["P", "2i", 0.3864, 0.5989, 0.7469], ["O", "2i", 0.1239, 0.8578, 0.2422], ["O", "2i", 0.1977, 0.6897, 0.8803], ["O", "2i", 0.3067, 0.3194, 0.1022], ["O", "2i", 0.3129, 0.2904, 0.6359], ["O", "2i", 0.3437, 0.7502, 0.6013]], "relaxed_in": "r²SCAN+U (U = 1 eV on Cr and 1 eV on V)", "starting_structure": "a calculated one from the Materials Project"}, "values": {"is_altermagnet": false, "largest_spin_moment_within_a_sphere_μB": 2.45}, "ground_state": {"method": "r²SCAN+U", "program": "dft", "energy_above_hull_meV_per_atom": 0, "magnetic_order": "antiferromagnetic"}, "notes_on_the_results": {"notes": ["In the calculated order, spins are parallel out to 3.70 Å, and opposed in all of the Cr–Cr pairs at 5.14 Å and in all of the V–V pairs at 5.14 Å. The real crystal's pattern can be another.", "It isn't an altermagnet, since a translation takes one spin's atoms to the other's, which makes the two spins' bands the same at every k-point. None of the orders that were searched is one."]}}